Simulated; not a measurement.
{"material": "amorphous SiTiO₄ on InGaP₂", "family": "amorphous insulators on silicon, germanium and other cubic channels", "design": {"channel": "InGaP2", "host": "Si", "guest": "Ti", "share": 0.5, "nitrogen": 0}, "what": "one periodic stack of amorphous SiTiO₄ and InGaP₂(001), with two interfaces", "formula": "Ga24In24Ti23O104P40Si23", "method": "A stack is periodic, with two abrupt interfaces on InGaP₂(001), and has no native oxide, interlayer, hydrogen or fixed charge. Both of the channel's faces end in Ga and In. The insulator has just enough extra anions to take the electrons of the faces' cut bonds. The channel is an unstrained, ordered cell of eight atoms, and not a random alloy. The insulator was melted and quenched between the faces by the learned potential PET-MAD, with every mass set to 25 u, under restraints that keep the channel whole, its back bonds free of anions, the anions apart and the film unpolarised. Then r²SCAN relaxed it for up to about eight steps at one k-point, with the channel's inner planes held, and lined up the two sides by the potentials at their atoms. The insulator's edges are medians over 6 cells of the glass alone, which PET-MAD quenched and r²SCAN relaxed. They are from PBE0 with 1/ε∞ of exact exchange, in one snapshot of PET-MAD's zero-point and 300 K vibrations. The channel's edges are HSE06's at r²SCAN's lattice, with the valence edge raised as spin–orbit coupling raises r²SCAN's. The code is our DFT code, but for the channel's lattice and spin–orbit shift and the glass's ε∞, which are VASP's.", "check_against_measurements": {"summary": "This method failed its check, against internal photoemission from one group on 12 channels and photoemission from seven groups on silicon. Between channels, a change in the insulator's conduction edge over the channel's valence edge was 0.68 eV off (root mean square), where 0.5 was allowed and predicting no change gives 0.70. A change of insulator was 0.69 eV off for electrons, against 0.64, and 0.87 for holes, against 0.92. Without silica, both were about twice as far off as predicting no change. Against internal photoemission, the conduction edges of insulators other than silica lay 0.5 eV too low on silicon, on average, and 0.5 eV too high on germanium. Barriers for holes were 0.7 eV too high on average, and Al₂O₃'s and HfO₂'s on silicon 0.9 to 2.3 eV too high. Nine of the alloy channels weren't compared, SiGe among them. The channel's gap, which the barrier for electrons subtracts, is unchecked, as are the density, the permittivity and the bonds.", "properties": {}}, "caveats": ["The potential feels no long-range field, and it sets where the ions near the interface end up, and so the interface's dipole. Melting eight pairs again in r²SCAN moved their mean barriers by up to 0.7 eV, and the standard errors leave that out.", "A stack has a gap if r²SCAN gives it over 0.3 eV at its one k-point. The others are averaged in, and the mean is unsound if they are the majority.", "By our own rule, a cell is partly crystallised if its cations' strongest Bragg peak is over half a perfect crystal's. Glassy ones have 0.15 to 0.4 of it, and some lie between.", "The hybrid's gaps of these glasses can miss those of real films by about 2 eV either way. Silica's is 9.9 eV against a measured 8.9 (Afanas'ev and Stesmans, 2000)."], "this_stack": {"electron_barrier_ev": 2.241, "hole_barrier_ev": 2.597, "r2scan_gap_at_one_k_point_ev": 2.128}, "mean_of_all_stacks": {"electron_barrier_ev": 1.81, "hole_barrier_ev": 3.028, "percent_with_a_gap": 100.0}, "partly_crystallised": false, "strongest_bragg_peak_of_the_cations": 0.196, "mean_atom_of_the_channel_faces": {"bonds_to_insulator_anions": 2.25, "bonds_to_insulator_cations": 0.312, "bonds_along_the_face": 0.0, "share_with_under_four_bonds": 0.0}, "largest_force_left_ev_angstrom": 0.063, "quench_ps": 13.8, "structure_from_learned_potential": {"lattice_angstrom": [[11.355, 0.0, 0.0], [0.0, 11.355, 0.0], [0.0, 0.0, 33.303]], "sites_fractional": [["Ga", 0.0207, 0.9803, 0.4199], ["In", 0.2553, 0.2568, 0.4236], ["Ga", 0.9917, 0.5268, 0.431], ["In", 0.2832, 0.7767, 0.4251], ["Ga", 0.504, 0.0063, 0.4204], ["In", 0.7326, 0.2351, 0.4214], ["Ga", 0.4909, 0.4781, 0.4215], ["In", 0.7155, 0.7066, 0.4356], ["P", 0.101, 0.3794, 0.3897], ["P", 0.3898, 0.1332, 0.3795], ["P", 0.1297, 0.8645, 0.3761], ["P", 0.3885, 0.6249, 0.3844], ["P", 0.6164, 0.3713, 0.3787], ["P", 0.8902, 0.1166, 0.3862], ["P", 0.6154, 0.8603, 0.3876], ["P", 0.8727, 0.6322, 0.3856], ["Ga", 0.998, 0.2496, 0.3428], ["In", 0.2547, 0.005, 0.3388], ["Ga", 0.9974, 0.7477, 0.3404], ["In", 0.2432, 0.4989, 0.3436], ["Ga", 0.501, 0.251, 0.3374], ["In", 0.749, 0.9932, 0.3429], ["Ga", 0.5004, 0.7487, 0.3408], ["In", 0.7533, 0.503, 0.3402], ["P", 0.1144, 0.125, 0.2983], ["P", 0.3856, 0.375, 0.2983], ["P", 0.1144, 0.625, 0.2983], ["P", 0.3856, 0.875, 0.2983], ["P", 0.6144, 0.125, 0.2983], ["P", 0.8856, 0.375, 0.2983], ["P", 0.6144, 0.625, 0.2983], ["P", 0.8856, 0.875, 0.2983], ["Ga", 0.0, 0.0, 0.2557], ["In", 0.25, 0.25, 0.2557], ["Ga", 0.0, 0.5, 0.2557], ["In", 0.25, 0.75, 0.2557], ["Ga", 0.5, 0.0, 0.2557], ["In", 0.75, 0.25, 0.2557], ["Ga", 0.5, 0.5, 0.2557], ["In", 0.75, 0.75, 0.2557], ["P", 0.1144, 0.375, 0.2131], ["P", 0.3856, 0.125, 0.2131], ["P", 0.1144, 0.875, 0.2131], ["P", 0.3856, 0.625, 0.2131], ["P", 0.6144, 0.375, 0.2131], ["P", 0.8856, 0.125, 0.2131], ["P", 0.6144, 0.875, 0.2131], ["P", 0.8856, 0.625, 0.2131], ["Ga", 0.0, 0.25, 0.1705], ["In", 0.25, 0.0, 0.1705], ["Ga", 0.0, 0.75, 0.1705], ["In", 0.25, 0.5, 0.1705], ["Ga", 0.5, 0.25, 0.1705], ["In", 0.75, 0.0, 0.1705], ["Ga", 0.5, 0.75, 0.1705], ["In", 0.75, 0.5, 0.1705], ["P", 0.1144, 0.125, 0.1279], ["P", 0.3856, 0.375, 0.1279], ["P", 0.1144, 0.625, 0.1279], ["P", 0.3856, 0.875, 0.1279], ["P", 0.6144, 0.125, 0.1279], ["P", 0.8856, 0.375, 0.1279], ["P", 0.6144, 0.625, 0.1279], ["P", 0.8856, 0.875, 0.1279], ["Ga", 0.998, 0.9984, 0.0858], ["In", 0.247, 0.2533, 0.0855], ["Ga", 0.0006, 0.4966, 0.0864], ["In", 0.2506, 0.7537, 0.085], ["Ga", 0.4975, 0.0032, 0.0859], ["In", 0.7493, 0.2505, 0.0836], ["Ga", 0.5037, 0.5059, 0.0843], ["In", 0.7495, 0.7484, 0.0839], ["P", 0.1082, 0.3729, 0.0418], ["P", 0.3844, 0.1312, 0.0426], ["P", 0.1111, 0.8763, 0.0423], ["P", 0.3962, 0.6408, 0.0423], ["P", 0.6242, 0.3894, 0.0411], ["P", 0.8844, 0.117, 0.0429], ["P", 0.6134, 0.8829, 0.044], ["P", 0.892, 0.6193, 0.0432], ["Ga", 0.9881, 0.2452, 0.9997], ["In", 0.229, 0.0253, 0.0037], ["Ga", 0.0183, 0.7285, 0.0013], ["In", 0.2568, 0.5035, 0.0091], ["Ga", 0.4984, 0.2654, 0.0038], ["In", 0.7443, 0.0008, 0.9986], ["Ga", 0.4827, 0.7955, 0.9979], ["In", 0.7865, 0.4831, 0.9964], ["O", 0.9426, 0.3168, 0.8923], ["Si", 0.8682, 0.4617, 0.7985], ["O", 0.2167, 0.0108, 0.528], ["Ti", 0.6503, 0.9818, 0.646], ["O", 0.7092, 0.4092, 0.874], ["Ti", 0.0296, 0.2713, 0.6764], ["O", 0.8024, 0.2227, 0.7371], ["O", 0.1196, 0.6215, 0.9746], ["O", 0.8479, 0.8721, 0.5543], ["O", 0.3055, 0.8617, 0.6494], ["O", 0.6256, 0.0828, 0.4492], ["O", 0.2123, 0.7716, 0.9245], ["O", 0.0337, 0.1133, 0.5701], ["Si", 0.1636, 0.8431, 0.6457], ["O", 0.3844, 0.8673, 0.5643], ["Si", 0.7398, 0.964, 0.5546], ["O", 0.9185, 0.3436, 0.5414], ["Ti", 0.3785, 0.919, 0.786], ["O", 0.5495, 0.0474, 0.9223], ["Si", 0.4649, 0.6051, 0.6998], ["O", 0.7232, 0.4579, 0.5314], ["Ti", 0.441, 0.3031, 0.494], ["Si", 0.5988, 0.7875, 0.8367], ["Si", 0.6964, 0.7285, 0.6937], ["Ti", 0.2574, 0.023, 0.4768], ["O", 0.5657, 0.8169, 0.9514], ["O", 0.0983, 0.747, 0.8434], ["Ti", 0.3675, 0.1718, 0.6489], ["Si", 0.0932, 0.0758, 0.9253], ["Si", 0.2473, 0.4769, 0.864], ["Si", 0.8206, 0.096, 0.7165], ["O", 0.7287, 0.2056, 0.9179], ["O", 0.291, 0.8432, 0.7523], ["O", 0.6237, 0.8914, 0.5386], ["O", 0.7437, 0.4174, 0.7766], ["O", 0.899, 0.4711, 0.4728], ["O", 0.533, 0.5051, 0.6727], ["Si", 0.0813, 0.0123, 0.7161], ["O", 0.543, 0.8451, 0.6144], ["O", 0.5773, 0.2653, 0.7495], ["O", 0.9213, 0.7913, 0.9656], ["Si", 0.7239, 0.5335, 0.5759], ["Ti", 0.0037, 0.2665, 0.5799], ["O", 0.9985, 0.9723, 0.9227], ["O", 0.3471, 0.2464, 0.7704], ["O", 0.3783, 0.376, 0.9884], ["O", 0.9443, 0.8013, 0.7971], ["O", 0.1513, 0.3335, 0.5826], ["O", 0.1011, 0.9329, 0.6761], ["O", 0.7858, 0.5163, 0.9349], ["Si", 0.6095, 0.1654, 0.939], ["O", 0.78, 0.2735, 0.4829], ["O", 0.4124, 0.5597, 0.742], ["O", 0.3456, 0.4081, 0.8912], ["O", 0.0481, 0.2916, 0.7323], ["O", 0.9659, 0.8628, 0.4538], ["O", 0.8421, 0.6116, 0.5738], ["O", 0.7134, 0.3907, 0.6964], ["Si", 0.8918, 0.8765, 0.928], ["O", 0.8686, 0.5702, 0.8316], ["Ti", 0.5226, 0.7873, 0.5593], ["Ti", 0.4283, 0.4282, 0.9357], ["O", 0.6108, 0.6203, 0.566], ["O", 0.4178, 0.1952, 0.6985], ["O", 0.1821, 0.5491, 0.7084], ["O", 0.5498, 0.5214, 0.9263], ["O", 0.0896, 0.6503, 0.4461], ["O", 0.1895, 0.838, 0.4741], ["O", 0.3725, 0.3915, 0.4463], ["O", 0.0998, 0.1555, 0.8871], ["O", 0.5945, 0.5648, 0.4547], ["Ti", 0.6752, 0.5484, 0.8922], ["Si", 0.8348, 0.3897, 0.5058], ["Ti", 0.5593, 0.5658, 0.5116], ["O", 0.1211, 0.8808, 0.6006], ["Ti", 0.9498, 0.7172, 0.8442], ["O", 0.0613, 0.9277, 0.7534], ["O", 0.5715, 0.2976, 0.4662], ["O", 0.0061, 0.424, 0.6776], ["O", 0.5141, 0.2742, 0.9433], ["Si", 0.2044, 0.6325, 0.9342], ["O", 0.2808, 0.0681, 0.6116], ["O", 0.943, 0.5168, 0.7602], ["O", 0.6155, 0.8773, 0.8745], ["O", 0.9429, 0.2536, 0.6287], ["O", 0.2287, 0.4958, 0.6318], ["O", 0.1819, 0.1102, 0.7241], ["O", 0.3448, 0.8754, 0.9801], ["Ti", 0.8145, 0.8452, 0.7697], ["Ti", 0.2748, 0.5528, 0.7725], ["O", 0.1139, 0.183, 0.8055], ["O", 0.9614, 0.0942, 0.7012], ["O", 0.7547, 0.0756, 0.5256], ["O", 0.4919, 0.0583, 0.639], ["O", 0.4021, 0.8891, 0.9019], ["O", 0.0895, 0.1445, 0.9703], ["O", 0.1542, 0.3801, 0.85], ["Si", 0.2971, 0.8812, 0.9331], ["O", 0.139, 0.7048, 0.652], ["Si", 0.6722, 0.4868, 0.6635], ["O", 0.7597, 0.7029, 0.4952], ["O", 0.8041, 0.9918, 0.7484], ["O", 0.1391, 0.0719, 0.4437], ["Ti", 0.1588, 0.0198, 0.5775], ["O", 0.3229, 0.5674, 0.9509], ["O", 0.7282, 0.0825, 0.6794], ["O", 0.7369, 0.6137, 0.6682], ["O", 0.628, 0.1454, 0.9878], ["O", 0.2458, 0.9263, 0.8178], ["O", 0.4606, 0.4457, 0.5209], ["O", 0.475, 0.6965, 0.5135], ["O", 0.2211, 0.0048, 0.9366], ["O", 0.6184, 0.6564, 0.8556], ["Si", 0.2346, 0.3589, 0.6211], ["O", 0.7766, 0.9511, 0.9414], ["Ti", 0.0591, 0.4581, 0.7308], ["Ti", 0.0452, 0.2715, 0.8478], ["O", 0.7846, 0.7383, 0.7313], ["Ti", 0.6456, 0.1634, 0.4981], ["O", 0.4622, 0.0509, 0.7626], ["O", 0.3693, 0.305, 0.6185], ["O", 0.4792, 0.8145, 0.8124], ["O", 0.0151, 0.7248, 0.5159], ["O", 0.7224, 0.012, 0.5999], ["Ti", 0.8658, 0.7254, 0.5344], ["O", 0.9335, 0.3453, 0.8153], ["O", 0.7083, 0.8501, 0.6689], ["O", 0.1731, 0.6694, 0.7753], ["Si", 0.2257, 0.5987, 0.6659], ["O", 0.8812, 0.7966, 0.8876], ["Si", 0.0619, 0.77, 0.4727], ["Ti", 0.1863, 0.2358, 0.7632], ["O", 0.1847, 0.4148, 0.7677], ["O", 0.3583, 0.6467, 0.671], ["Ti", 0.1462, 0.828, 0.7898], ["O", 0.8774, 0.3342, 0.9735], ["O", 0.5597, 0.7107, 0.7072], ["O", 0.5163, 0.1835, 0.5268], ["O", 0.3213, 0.1795, 0.4777], ["O", 0.7066, 0.8206, 0.8068], ["O", 0.1882, 0.2673, 0.657], ["O", 0.7012, 0.4548, 0.6158], ["Si", 0.456, 0.1861, 0.7469], ["Ti", 0.813, 0.3461, 0.9151], ["O", 0.17, 0.5627, 0.8941], ["Si", 0.5421, 0.9064, 0.9139], ["O", 0.3109, 0.5387, 0.8266], ["Ti", 0.4023, 0.9288, 0.6146], ["Si", 0.7047, 0.3269, 0.7409], ["O", 0.3793, 0.9375, 0.4485]]}, "structure_after_r2scan": {"lattice_angstrom": [[11.355, 0.0, 0.0], [0.0, 11.355, 0.0], [0.0, 0.0, 33.303]], "sites_fractional": [["Ga", 0.0193, 0.9796, 0.4223], ["In", 0.2589, 0.2588, 0.4238], ["Ga", 0.993, 0.5217, 0.432], ["In", 0.278, 0.7758, 0.4255], ["Ga", 0.5068, 0.0051, 0.4207], ["In", 0.7305, 0.2356, 0.4237], ["Ga", 0.4922, 0.4818, 0.4211], ["In", 0.721, 0.7073, 0.4363], ["P", 0.1018, 0.3774, 0.3899], ["P", 0.3921, 0.1337, 0.3799], ["P", 0.1276, 0.8665, 0.3767], ["P", 0.387, 0.6273, 0.3844], ["P", 0.6171, 0.3706, 0.3789], ["P", 0.889, 0.1175, 0.3879], ["P", 0.6178, 0.8589, 0.3878], ["P", 0.8751, 0.63, 0.3862], ["Ga", 0.9971, 0.2481, 0.3432], ["In", 0.2552, 0.0055, 0.3393], ["Ga", 0.9977, 0.7477, 0.3408], ["In", 0.2431, 0.4986, 0.3439], ["Ga", 0.5019, 0.2515, 0.3374], ["In", 0.7499, 0.9945, 0.3436], ["Ga", 0.501, 0.7494, 0.3409], ["In", 0.7534, 0.5031, 0.3404], ["P", 0.1144, 0.125, 0.2983], ["P", 0.3856, 0.375, 0.2983], ["P", 0.1144, 0.625, 0.2983], ["P", 0.3856, 0.875, 0.2983], ["P", 0.6144, 0.125, 0.2983], ["P", 0.8856, 0.375, 0.2983], ["P", 0.6144, 0.625, 0.2983], ["P", 0.8856, 0.875, 0.2983], ["Ga", 0.0, 0.0, 0.2557], ["In", 0.25, 0.25, 0.2557], ["Ga", 0.0, 0.5, 0.2557], ["In", 0.25, 0.75, 0.2557], ["Ga", 0.5, 0.0, 0.2557], ["In", 0.75, 0.25, 0.2557], ["Ga", 0.5, 0.5, 0.2557], ["In", 0.75, 0.75, 0.2557], ["P", 0.1144, 0.375, 0.2131], ["P", 0.3856, 0.125, 0.2131], ["P", 0.1144, 0.875, 0.2131], ["P", 0.3856, 0.625, 0.2131], ["P", 0.6144, 0.375, 0.2131], ["P", 0.8856, 0.125, 0.2131], ["P", 0.6144, 0.875, 0.2131], ["P", 0.8856, 0.625, 0.2131], ["Ga", 0.0, 0.25, 0.1705], ["In", 0.25, 0.0, 0.1705], ["Ga", 0.0, 0.75, 0.1705], ["In", 0.25, 0.5, 0.1705], ["Ga", 0.5, 0.25, 0.1705], ["In", 0.75, 0.0, 0.1705], ["Ga", 0.5, 0.75, 0.1705], ["In", 0.75, 0.5, 0.1705], ["P", 0.1144, 0.125, 0.1279], ["P", 0.3856, 0.375, 0.1279], ["P", 0.1144, 0.625, 0.1279], ["P", 0.3856, 0.875, 0.1279], ["P", 0.6144, 0.125, 0.1279], ["P", 0.8856, 0.375, 0.1279], ["P", 0.6144, 0.625, 0.1279], ["P", 0.8856, 0.875, 0.1279], ["Ga", 0.9986, 0.9974, 0.0856], ["In", 0.2469, 0.2526, 0.0853], ["Ga", 0.0006, 0.4959, 0.0864], ["In", 0.2505, 0.7536, 0.0847], ["Ga", 0.4989, 0.0015, 0.086], ["In", 0.7495, 0.2493, 0.0833], ["Ga", 0.5035, 0.5049, 0.0844], ["In", 0.7498, 0.7481, 0.0843], ["P", 0.1056, 0.3705, 0.0418], ["P", 0.3833, 0.1273, 0.0429], ["P", 0.1094, 0.8738, 0.0417], ["P", 0.3956, 0.6387, 0.0423], ["P", 0.6217, 0.3866, 0.0408], ["P", 0.8833, 0.1138, 0.0423], ["P", 0.6136, 0.8806, 0.0438], ["P", 0.8901, 0.6173, 0.0436], ["Ga", 0.9878, 0.2415, 0.9993], ["In", 0.2286, 0.0222, 0.0033], ["Ga", 0.0145, 0.7257, 0.0009], ["In", 0.2536, 0.5019, 0.0096], ["Ga", 0.4946, 0.2618, 0.0042], ["In", 0.7443, 0.9965, 0.9972], ["Ga", 0.4814, 0.7914, 0.9983], ["In", 0.7855, 0.4787, 0.997], ["O", 0.9395, 0.3104, 0.891], ["Si", 0.873, 0.4588, 0.7957], ["O", 0.2565, 0.9954, 0.5285], ["Ti", 0.6564, 0.9703, 0.6487], ["O", 0.7056, 0.4074, 0.8756], ["Ti", 0.055, 0.2443, 0.6768], ["O", 0.7979, 0.213, 0.7416], ["O", 0.1137, 0.6173, 0.974], ["O", 0.8482, 0.8674, 0.553], ["O", 0.3018, 0.8667, 0.6568], ["O", 0.6266, 0.0781, 0.4512], ["O", 0.2103, 0.7672, 0.9251], ["O", 0.0638, 0.1093, 0.5601], ["Si", 0.1635, 0.8395, 0.6469], ["O", 0.3831, 0.8481, 0.5724], ["Si", 0.7401, 0.9584, 0.5575], ["O", 0.9285, 0.3356, 0.5434], ["Ti", 0.3879, 0.9143, 0.7877], ["O", 0.5453, 0.0433, 0.9237], ["Si", 0.4675, 0.6007, 0.7005], ["O", 0.7324, 0.4516, 0.5341], ["Ti", 0.4461, 0.3073, 0.4934], ["Si", 0.6042, 0.7811, 0.8395], ["Si", 0.7015, 0.7192, 0.6959], ["Ti", 0.2633, 0.0251, 0.4764], ["O", 0.5664, 0.8136, 0.9523], ["O", 0.1043, 0.7435, 0.8428], ["Ti", 0.3806, 0.1706, 0.6477], ["Si", 0.0935, 0.0707, 0.9252], ["Si", 0.2442, 0.4725, 0.8638], ["Si", 0.8153, 0.0877, 0.7201], ["O", 0.724, 0.2043, 0.9185], ["O", 0.3004, 0.8375, 0.7542], ["O", 0.6203, 0.887, 0.5445], ["O", 0.7441, 0.4147, 0.7773], ["O", 0.9043, 0.4648, 0.4748], ["O", 0.5356, 0.4985, 0.6744], ["Si", 0.076, 0.0065, 0.7153], ["O", 0.5488, 0.8334, 0.6203], ["O", 0.5745, 0.2641, 0.752], ["O", 0.9122, 0.79, 0.9671], ["Si", 0.7282, 0.5271, 0.5782], ["Ti", 0.0243, 0.2528, 0.5783], ["O", 0.0003, 0.9658, 0.9245], ["O", 0.3417, 0.2364, 0.7681], ["O", 0.3719, 0.371, 0.9891], ["O", 0.9543, 0.7999, 0.7954], ["O", 0.1676, 0.3273, 0.5821], ["O", 0.0866, 0.9154, 0.678], ["O", 0.7865, 0.5123, 0.9357], ["Si", 0.6057, 0.162, 0.9399], ["O", 0.7831, 0.269, 0.4854], ["O", 0.4112, 0.5559, 0.7421], ["O", 0.3468, 0.4089, 0.8905], ["O", 0.0403, 0.2843, 0.7324], ["O", 0.9605, 0.8565, 0.4537], ["O", 0.8448, 0.6085, 0.5764], ["O", 0.7147, 0.3792, 0.6976], ["Si", 0.891, 0.8726, 0.9279], ["O", 0.8815, 0.5688, 0.8277], ["Ti", 0.5245, 0.7765, 0.5647], ["Ti", 0.423, 0.4228, 0.937], ["O", 0.6157, 0.6146, 0.5686], ["O", 0.4271, 0.1889, 0.698], ["O", 0.1836, 0.5442, 0.7065], ["O", 0.5484, 0.5147, 0.9324], ["O", 0.0902, 0.6475, 0.4455], ["O", 0.1845, 0.8352, 0.4748], ["O", 0.376, 0.3931, 0.4461], ["O", 0.097, 0.1477, 0.8862], ["O", 0.5967, 0.5677, 0.4536], ["Ti", 0.6688, 0.5426, 0.8964], ["Si", 0.8424, 0.3827, 0.5084], ["Ti", 0.5727, 0.572, 0.511], ["O", 0.1298, 0.8836, 0.6017], ["Ti", 0.955, 0.7157, 0.843], ["O", 0.0777, 0.9369, 0.7564], ["O", 0.5754, 0.2935, 0.4653], ["O", 0.026, 0.3986, 0.6727], ["O", 0.5075, 0.2681, 0.944], ["Si", 0.2003, 0.6278, 0.9341], ["O", 0.2944, 0.0637, 0.6117], ["O", 0.9406, 0.507, 0.7549], ["O", 0.6166, 0.8759, 0.8758], ["O", 0.979, 0.2151, 0.6279], ["O", 0.2421, 0.4916, 0.6308], ["O", 0.1679, 0.1171, 0.7144], ["O", 0.3436, 0.8714, 0.9804], ["Ti", 0.8158, 0.8348, 0.772], ["Ti", 0.2706, 0.5486, 0.7709], ["O", 0.1124, 0.1764, 0.8041], ["O", 0.9528, 0.082, 0.7031], ["O", 0.7499, 0.0715, 0.5288], ["O", 0.5011, 0.0477, 0.6403], ["O", 0.4023, 0.881, 0.9024], ["O", 0.0902, 0.1417, 0.9697], ["O", 0.1539, 0.3716, 0.8509], ["Si", 0.2963, 0.876, 0.9333], ["O", 0.146, 0.6987, 0.649], ["Si", 0.6746, 0.478, 0.6655], ["O", 0.7495, 0.6909, 0.4979], ["O", 0.8013, 0.982, 0.7518], ["O", 0.1354, 0.0705, 0.4469], ["Ti", 0.1818, 0.0129, 0.5753], ["O", 0.3182, 0.5626, 0.9513], ["O", 0.7212, 0.0756, 0.6837], ["O", 0.7414, 0.6034, 0.6708], ["O", 0.6272, 0.1421, 0.9884], ["O", 0.2568, 0.9217, 0.8195], ["O", 0.4743, 0.4497, 0.5187], ["O", 0.483, 0.6975, 0.5159], ["O", 0.2222, 0.0009, 0.936], ["O", 0.6151, 0.6514, 0.8598], ["Si", 0.2516, 0.3549, 0.6203], ["O", 0.7756, 0.9498, 0.9394], ["Ti", 0.0583, 0.448, 0.726], ["Ti", 0.043, 0.2646, 0.847], ["O", 0.7834, 0.7248, 0.7352], ["Ti", 0.646, 0.1608, 0.5], ["O", 0.4664, 0.0467, 0.7631], ["O", 0.3868, 0.3026, 0.6163], ["O", 0.4902, 0.8082, 0.8126], ["O", 0.0091, 0.7154, 0.5149], ["O", 0.7334, 0.0024, 0.6035], ["Ti", 0.863, 0.718, 0.5356], ["O", 0.9375, 0.3431, 0.8138], ["O", 0.7214, 0.8404, 0.6716], ["O", 0.1723, 0.6678, 0.7729], ["Si", 0.232, 0.5944, 0.6646], ["O", 0.8873, 0.7915, 0.8877], ["Si", 0.0584, 0.7654, 0.4726], ["Ti", 0.1808, 0.2344, 0.762], ["O", 0.1805, 0.4087, 0.7654], ["O", 0.3634, 0.645, 0.6709], ["Ti", 0.1559, 0.8265, 0.7902], ["O", 0.8768, 0.3311, 0.9733], ["O", 0.563, 0.7054, 0.7078], ["O", 0.5162, 0.1881, 0.5273], ["O", 0.3235, 0.1818, 0.4776], ["O", 0.7209, 0.8044, 0.8128], ["O", 0.2145, 0.2621, 0.6566], ["O", 0.7045, 0.4471, 0.6178], ["Si", 0.4572, 0.1809, 0.7469], ["Ti", 0.8121, 0.3414, 0.9153], ["O", 0.1665, 0.5581, 0.8938], ["Si", 0.5412, 0.9027, 0.9149], ["O", 0.3019, 0.5341, 0.8253], ["Ti", 0.4079, 0.9167, 0.6213], ["Si", 0.7039, 0.3205, 0.7429], ["O", 0.3775, 0.9371, 0.4468]]}, "definitions": "The barrier for holes is the channel's valence edge less the insulator's, and that for electrons is the insulator's conduction edge less the channel's. By our own rule, the glass's valence edge passes over one filled level for every 20 anions, which in oxides usually puts it 0.2 to 0.7 eV under the highest, and with nitrogen can put it further. Its conduction edge passes over up to as many empty levels that are spread over fewer than ten atoms.", "run_times": ["r²SCAN and HSE06 on the channel's crystal in our DFT code (8 atoms): 85 s on 16 vCPUs (Intel Xeon).", "melt, quench and vibrations of the glass with PET-MAD, 6 runs (108 atoms): 1,523 to 1,794 s each on 4 vCPUs (AMD EPYC).", "r²SCAN relaxation of the glass in our DFT code, 6 runs (108 atoms): 120 to 545 s each on 16 vCPUs (AMD EPYC, Intel Xeon).", "levels of the glass in our DFT code, once with HSE06 and twice with dielectric-dependent PBE0, 6 runs (108 atoms): 301 to 599 s each on 16 vCPUs (AMD EPYC, Intel Xeon).", "melt and quench of the insulator on the channel with PET-MAD, 10 runs (238 atoms): 766 to 1,601 s each on 16 vCPUs (AMD EPYC, Intel Xeon).", "r²SCAN relaxation of the stack in our DFT code, 10 runs (238 atoms): 201 to 669 s each on 16 vCPUs (AMD EPYC, Intel Xeon)."]}